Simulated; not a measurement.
{"formula": "Ca2TiWO6", "space_group": "P2_1/c", "property": "electronic permittivity and Born charges", "method": {"name": "HSE06 perturbation theory, with the ions held, on the structure from r²SCAN+U (U = 1.4 eV on Ti and 3 eV on W), in its magnetic order and averaged over that order's domains", "program": "dft", "known_error": "In our tests of HSE06 on 15 magnetic insulators, beside four in which it gave no value or didn't finish, the electronic permittivity was typically 6% from the measured one, and no crystal's mean error was much over 10%, except in two compounds of Eu, whose values were 20 and 51% too high, but no tested crystal had a moment on a 4d or 5d metal."}, "notes": ["The indices and the reflectance, at normal incidence, hold well below the gap and above the vibrations, and the polarisability is by Clausius and Mossotti's relation. A single permittivity is a mean over directions, and the single index and the reflectance follow from the mean electronic permittivity. The principal indices are listed lowest first, and the birefringence is their spread.", "Tensors have x along a and y in the plane of a and b, and a Born tensor is that of the atom at its site's listed position, with a row for each direction of the field. An element's sites are numbered in the structure's order.", "The structure's stability wasn't tested in HSE06.", "The values leave out spin–orbit coupling.", "The remaining notes are on the crystal's structure and ground state.", "The gap in r²SCAN+U may be too narrow, but a U on Mo or W can also open a gap in a crystal that is really a metal.", "The magnetic orders were compared without spin–orbit coupling, which is strong on W, and can change which is lowest.", "r²SCAN+U can choose the wrong magnetic order, or give one to a crystal that really has none."], "caution": "Some of these results are doubtful; see the notes after them.", "structure": {"cell": {"a": 5.43, "b": 5.567, "c": 9.44, "beta": 125.44}, "sites": [["Ca", "4e", 0.2626, 0.0487, 0.7488], ["Ti", "2a", 0, 0, 0], ["W", "2d", 0.5, 0, 0.5], ["O", "4e", 0.1596, 0.0254, 0.2478], ["O", "4e", 0.2444, 0.7165, 0.0481], ["O", "4e", 0.3397, 0.2068, 0.0458]], "relaxed_in": "r²SCAN+U (U = 1.4 eV on Ti and 3 eV on W)", "starting_structure": "a calculated one from the Materials Project"}, "values": {"electronic_permittivity": 8.03, "refractive_index": 2.83, "principal_refractive_indices": [2.748, 2.837, 2.913], "birefringence": 0.164, "reflectance_below_the_gap": 0.229, "electronic_polarisability_Å3_per_formula_unit": 19.4, "electronic_permittivity_tensor": [[7.55, 0, -0.04], [0, 8.05, 0], [-0.04, 0, 8.48]], "born_charges_e": [{"site": "Ca", "mean": 2.51, "tensor": [[2.52, 0.01, -0.04], [-0.26, 2.53, 0.09], [0.03, 0.11, 2.48]]}, {"site": "Ti", "mean": 7.35, "tensor": [[7.01, -1.48, 1.3], [0.43, 7.66, -0.45], [-1.4, 0.05, 7.37]]}, {"site": "W", "mean": 4.4, "tensor": [[3.66, -1.16, 0.07], [-1.25, 4.59, 0.59], [-0.03, -0.17, 4.94]]}, {"site": "O1", "mean": -2.81, "tensor": [[-1.74, 0.21, -0.07], [0.08, -1.64, -0.09], [0.5, 0.2, -5.07]]}, {"site": "O2", "mean": -2.69, "tensor": [[-2.9, 1.94, -0.55], [1.23, -3.64, 0.55], [0.15, 0.09, -1.54]]}, {"site": "O3", "mean": -2.87, "tensor": [[-3.22, -1.55, -0.02], [-1.8, -3.37, 0.19], [0.03, 0.18, -2.02]]}]}, "ground_state": {"method": "r²SCAN+U", "program": "dft", "energy_above_hull_meV_per_atom": 51, "magnetic_order": "antiferromagnetic"}, "notes_on_the_results": {"notes": ["Where the gap without exact exchange is narrow or closed, as it is here, HSE06's electronic permittivity can be far off.", "The remaining notes are on the crystal's structure and ground state.", "The lowest calculated mixture of competing phases rests on the fitted energy of W, with which that metal's compounds are usually off by 0.1 eV for each of its atoms, and seldom by over 0.3. Alloys and other metal-rich compounds of W are left out in r²SCAN+U, and one of them might lower the mixture."]}, "run_times": {"this_property": ["HSE06 single point (40 atoms, 16 k-points, spin-polarised): 23 min on 16 vCPUs (Intel Xeon).", "HSE06 DFPT permittivity and Born charges with their ground state (40 atoms, 16 k-points, further k-points of its own for the field's response, spin-polarised): 69 min on 32 vCPUs (Intel Xeon).", "Together these used 43 vCPU-hours."]}}